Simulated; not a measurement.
{"formula": "CaBi2TiO6", "space_group": "R3", "property": "infrared spectrum", "method": {"name": "r²SCAN, from the harmonic vibrations at Γ and the Born charges", "program": "dft", "known_error": "In our tests of r²SCAN on 200 measured infrared and Raman lines of 41 crystals, half of the frequencies were within 1.6% and nine in ten within 7%, soft ones worst, but no intensity was compared with a measurement."}, "notes": ["By symmetry, the optical modes are 9A + 9E, seen in both Raman and infrared spectra.", "Only a few kinds of bond are examined in naming a mode's motion, so it may also stretch others.", "The lines are at their harmonic, transverse frequencies. Stability away from Γ wasn't calculated. Intensities are areas, averaged over directions and for a mole of the formula as it's written. A relative one has the largest as 100. Brackets give the direction of the field that is absorbed. Only the main shares of the kinetic energy are given.", "r²SCAN can greatly overstate the polar distortion of a salt of Pb or Bi, and the frequencies and the static permittivity may then be well off.", "The values leave out spin–orbit coupling.", "The remaining notes are on the crystal's structure and ground state.", "With spin–orbit coupling a gap in r²SCAN is usually too narrow, so it needn't be nearer the real one than the gap without."], "caution": "Some of these results are doubtful; see the notes after them.", "values": {"infrared_active_lines": 18, "strongest_line_cm-1": 501, "its_intensity_km_per_mol": 2302, "total_intensity_km_per_mol": 12082, "highest_polar_longitudinal_frequency_cm-1": 679, "lines": [{"frequency_cm-1": 80, "symmetry": "E (⊥ c)", "relative_intensity": 12, "raman_active": true, "kinetic_energy": "Bi 88%"}, {"frequency_cm-1": 108, "symmetry": "A (∥ c)", "relative_intensity": 0, "raman_active": true, "kinetic_energy": "Bi 90%"}, {"frequency_cm-1": 138, "symmetry": "E (⊥ c)", "relative_intensity": 81, "raman_active": true, "kinetic_energy": "O 48%, Bi 33%", "motion": "stretches Bi–O"}, {"frequency_cm-1": 153, "symmetry": "A (∥ c)", "relative_intensity": 24, "raman_active": true, "kinetic_energy": "O 58%, Bi 19%", "motion": "stretches Bi–O"}, {"frequency_cm-1": 219, "symmetry": "A (∥ c)", "relative_intensity": 9, "raman_active": true, "kinetic_energy": "O 65%, Ca 26%"}, {"frequency_cm-1": 242, "symmetry": "E (⊥ c)", "relative_intensity": 27, "raman_active": true, "kinetic_energy": "O 68%, Ca 23%"}, {"frequency_cm-1": 257, "symmetry": "A (∥ c)", "relative_intensity": 1, "raman_active": true, "kinetic_energy": "O 80%, Ca 17%", "motion": "bends TiO₆ groups"}, {"frequency_cm-1": 263, "symmetry": "E (⊥ c)", "relative_intensity": 9, "raman_active": true, "kinetic_energy": "Ca 47%, O 37%"}, {"frequency_cm-1": 272, "symmetry": "A (∥ c)", "relative_intensity": 27, "raman_active": true, "kinetic_energy": "O 48%, Ca 34%"}, {"frequency_cm-1": 295, "symmetry": "E (⊥ c)", "relative_intensity": 70, "raman_active": true, "kinetic_energy": "O 83%", "motion": "bends TiO₆ groups"}, {"frequency_cm-1": 343, "symmetry": "E (⊥ c)", "relative_intensity": 44, "raman_active": true, "kinetic_energy": "O 79%, Ti 19%", "motion": "bends TiO₆ groups"}, {"frequency_cm-1": 379, "symmetry": "A (∥ c)", "relative_intensity": 58, "raman_active": true, "kinetic_energy": "Ti 59%, O 38%", "motion": "bends TiO₆ groups"}, {"frequency_cm-1": 401, "symmetry": "E (⊥ c)", "relative_intensity": 32, "raman_active": true, "kinetic_energy": "O 96%", "motion": "bends TiO₆ groups"}, {"frequency_cm-1": 459, "symmetry": "A (∥ c)", "relative_intensity": 16, "raman_active": true, "kinetic_energy": "O 97%", "motion": "bends TiO₆ groups"}, {"frequency_cm-1": 466, "symmetry": "E (⊥ c)", "relative_intensity": 11, "raman_active": true, "kinetic_energy": "O 87%"}, {"frequency_cm-1": 501, "symmetry": "E (⊥ c)", "relative_intensity": 100, "raman_active": true, "kinetic_energy": "O 79%, Ti 21%", "motion": "stretches Ti–O antisymmetrically"}, {"frequency_cm-1": 551, "symmetry": "A (∥ c)", "relative_intensity": 0, "raman_active": true, "kinetic_energy": "O 98%", "motion": "bends TiO₆ groups"}, {"frequency_cm-1": 667, "symmetry": "A (∥ c)", "relative_intensity": 4, "raman_active": true, "kinetic_energy": "O 98%", "motion": "stretches Ti–O symmetrically"}]}, "structure": {"cell": {"a": 5.793, "c": 14.543}, "sites": [["Ca", "3a", 0, 0, 0], ["Bi", "3a", 0, 0, 0.2214], ["Bi", "3a", 0, 0, 0.7144], ["Ti", "3a", 0, 0, 0.5031], ["O", "9b", 0.031, 0.7545, 0.6047], ["O", "9b", 0.0951, 0.3396, 0.1125]], "relaxed_in": "r²SCAN", "starting_structure": "a calculated one from the Alexandria database"}, "ground_state": {"method": "r²SCAN", "program": "dft", "energy_above_hull_meV_per_atom": 64, "magnetic_order": "none"}, "notes_on_the_results": {"notes": ["The second strongest line, at 138 cm⁻¹, is 81% as strong as the strongest, so a small error could make them change places.", "The Born charges, as means over directions and each element's atoms, are 2.71 for Ca, 4.51 for Bi, 4.83 for Ti and −2.76 for O. A line's dipole needn't follow from the mean Born charges, since their principal values run from 3.65 to 5.26 for Bi and from −4.24 to −1.41 for O.", "The remaining notes are on the crystal's structure and ground state.", "Without spin–orbit coupling, a wide gap in r²SCAN of an oxide of Bi is typically within about 10% of the measured edge of absorption."]}, "run_times": {"this_property": ["r²SCAN DFPT Γ-point phonons, permittivity and Born charges with their ground state (10 atoms, 4×4×4 k-mesh, further k-points of its own for the field's response): 33 s on 16 vCPUs (Intel Xeon)."]}}